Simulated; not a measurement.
{"formula": "Ba3CuRu2O9", "space_group": "C2/m", "property": "relaxed structure and formation energy", "method": {"name": "r²SCAN", "program": "dft", "known_error": "On oxides and halides in our tests, it missed measured formation enthalpies by 0.07 eV per atom and volumes by 1% on average. Its competing phases and elements may have used any of our builds. Put on one zero, their energies agreed within 0.13 meV per atom in nine of ten, but about one magnetic run in fifty ended in another state."}, "notes": ["A learned potential took the relaxation's first steps, and DFT finished it. No distortion of lower symmetry was looked for, except any that an order of spins or orbitals brings, so the crystal may be unstable against one.", "The hull is built from a list of measured and predicted phases of these elements, in the same method. Most of those were relaxed by a learned potential and then loosely by DFT, which in a few left the potential's cell as it was.", "In our tests the cohesive energies of 22 transition metals missed by 0.4 eV per atom on average, and a compound carries its elements' errors in proportion.", "A label such as Ba1 counts that element's sites, in the structure's order.", "The formation energy is relative to bcc Ba, fcc Cu, hcp Ru and O₂ molecules.", "r²SCAN binds monovalent Cu in oxides too weakly against divalent Cu and the metal, by about 0.1 eV for each Cu atom in our test against measurement. So it makes Cu₂O unstable against CuO and Cu, though the real one is stable.", "Its gap is called direct or indirect in the zone of the magnetic cell, which is twice as large as the crystal's primitive cell and folds its bands.", "The calculation leaves out spin–orbit coupling, which is strong on Ru, and can change or remove the moments, and with them the order and any gap.", "r²SCAN can choose the wrong magnetic order, or give one to a crystal that really has none."], "caution": "Some of these results are doubtful; see the notes after them.", "values": {"formation_energy_eV_per_atom": -1.985, "energy_above_hull_meV_per_atom": 15, "cohesive_energy_eV_per_atom": 5.2, "band_gap_eV": 0.31, "gap_is_direct": false, "least_direct_gap_eV": 0.39, "density_g_per_cm3": 6.95, "volume_Å3_per_atom": 13.08, "magnetic_order": "antiferromagnetic", "kind_of_order_is_decided_in_this_method": false, "net_moment_μB_per_formula_unit": 0.0, "dimensions_of_bonding": 3, "is_polar": false, "nearest_neighbours_Å": {"Ru–O": 1.88, "Cu–O": 1.99, "Ba–O": 2.75}, "neighbours": {"Ba1 and Ba2": "12 O at 2.75 to 2.92 Å [BaO₁₂ cuboctahedron]", "Cu": "6 O (4 at 1.99 and 2 at 2.34 Å) [CuO₆ octahedron, uneven bonds]", "Ru": "6 O at 1.88 to 2.07 Å [RuO₆ octahedron, uneven bonds]", "O1 and O2": "2 Ru at 2.00 to 2.07 Å (180° apart) and 4 Ba at 2.79 to 2.90 Å", "O3": "1 Ru at 1.88 Å, 1 Cu at 2.34 Å (Ru–O–Cu 179°) and 4 Ba (1 at 2.75, 2 at 2.80 and 1 at 2.83 Å)", "O4": "1 Ru at 1.93 Å, 1 Cu at 1.99 Å (Ru–O–Cu 177°) and 4 Ba at 2.83 to 2.92 Å"}, "shortest_distances_of_other_pairs_Å": {"Ba–Ru": 3.46, "Ba–Cu": 3.47, "Ba–Ba": 3.91, "Cu–Ru": 3.92, "Ru–Ru": 4.0}, "lowest_mixture_of_other_formulas": [{"formula": "Ba5Ru3O12", "space_group": "Pnma", "share_of_atoms": 0.444, "formation_energy_eV_per_atom": -2.221, "structure_is_by_analogy": true}, {"formula": "Ba4Ru3O12", "space_group": "R-3m", "share_of_atoms": 0.422, "formation_energy_eV_per_atom": -2.063, "structure_is_from": "our own calculations"}, {"formula": "CuO", "space_group": "C2/c", "share_of_atoms": 0.133, "formation_energy_eV_per_atom": -0.771, "structure_is_from": "the Materials Project"}], "energy_above_that_mixture_meV_per_atom": -24}, "structure": {"cell": {"a": 10.058, "b": 5.585, "c": 6.997, "beta": 93.29}, "sites": [["Ba", "2a", 0, 0, 0], ["Ba", "4i", 0.3321, 0, 0.6629], ["Cu", "2c", 0, 0, 0.5], ["Ru", "4i", 0.3374, 0, 0.1688], ["O", "2b", 0, 0.5, 0], ["O", "4e", 0.25, 0.25, 0], ["O", "4i", 0.1876, 0, 0.3176], ["O", "8j", 0.0784, 0.2526, 0.6729]], "relaxed_in": "r²SCAN", "before_relaxation": {"source": "a calculated one from the Alexandria database", "space_group": "P-3m1", "cell": {"a": 5.785, "c": 7.106}, "sites": [["Ba", "1a", 0, 0, 0], ["Ba", "2d", "1/3", "2/3", 0.3313], ["Cu", "1b", 0, 0, 0.5], ["Ru", "2d", "1/3", "2/3", 0.8253], ["O", "3e", 0.5, 0, 0], ["O", "6i", 0.1727, 0.8273, 0.6793]]}}, "notes_on_the_results": {"notes": ["The crystal's relaxation began in space group P-3m1 with 15 atoms in the primitive cell, and didn't keep that symmetry.", "Through its 12 O, Ba1 shares faces with 6 Ba, 2 Cu and 6 Ru, and corners with 12 Ba. Through its 12 O, Ba2 shares faces with 6 Ba, 3 Cu and 5 Ru, and corners with 12 Ba. Through its 6 O, Cu shares faces with 8 Ba, and corners with 6 Ru. Through its 6 O, Ru shares faces with 8 Ba, and corners with 3 Cu and 3 Ru (Ru–O–Ru 180°).", "The crystal lies 15 meV per atom above another structure of this formula, one from the Materials Project in space group P2_1/m. That structure has a formation energy of −2.000 eV per atom and 13.7 Å³ per atom, and is listed with 30 atoms in its primitive cell. On its own mesh of k-points, that structure's gap is 1.0 eV in r²SCAN (a full calculation may find another magnetic order, and a gap that differs by about 1 eV).", "The magnetic order is undecided, since the states that were compared may fill their orbitals differently.", "The starting structure's symmetry leaves electrons in a partly filled degenerate level, so strains that split it were tried too, and led to this state.", "Without a U, the gap in r²SCAN of a compound with moments on an open d shell can be several times too narrow."]}, "run_times": {"relaxation_and_ground_state": ["The learned potential PET-MAD, first guess at the structure, which DFT may not use (15 atoms): 9 s on 4 vCPUs (AMD EPYC).", "r²SCAN single point, 6 runs (15 atoms): from 10 s (144 k-points, light settings) to 23 s (144 k-points, spin-polarised, light settings) on 4 vCPUs (AMD EPYC), summing to 94 s.", "r²SCAN single point, 25 runs (spin-polarised): from 12 s (15 atoms, 5×5×5 k-mesh, light settings) to 65 s (15 atoms, 486 k-points) on 16 vCPUs (AMD EPYC), summing to 9.9 min.", "r²SCAN relaxation, 10 runs (spin-polarised): from 22 s (15 atoms, 243 k-points, 6 steps) to 83 s (15 atoms, 240 k-points, 10 steps) on 16 vCPUs (AMD EPYC), summing to 8.3 min.", "r²SCAN single point with band energies, 2 runs (30 atoms, 243 k-points, spin-polarised): 65 s (bands at 56 k-points) and 81 s (bands at 104 k-points) on 16 vCPUs (AMD EPYC).", "Together these used 5.6 vCPU-hours."]}}